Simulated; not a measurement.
{"formula": "Zr6Fe2Al", "space_group": "Immm", "property": "electric field gradients and quadrupole couplings", "method": {"name": "r²SCAN", "program": "dft", "known_error": "In our tests on 74 crystals, none a known magnet or with a U, 83 quadrupole couplings lay typically 10% from the measured ones, but small ones can be far off, and in four salts with nearly degenerate d orbitals Fe's Mössbauer splittings were mostly 1.6 to 3 times too large."}, "notes": ["The gradients are for atoms at rest. Vzz is the tensor's principal value of largest size. A coupling is the size of eQVzz/h, for the isotope's tabulated quadrupole moment Q (Stone, IAEA, INDC(NDS)-0833, 2021). A site's number counts its element's sites in the structure's order.", "The gradients are those of the magnetic state, whose order, uneven filling of the orbitals or slight distortion can give a site a gradient or an asymmetry that the structure's symmetry forbids. Where it makes a site's atoms differ, the largest is given. An NQR line leaves out the hyperfine field of that order, which would split it.", "The remaining notes are on the crystal's structure and ground state.", "r²SCAN puts the magnetic metals Cr, Fe and Co too low in energy beside many of their compounds, so one that has been made can seem unstable, most of all where that element is among its competing phases.", "r²SCAN can give a metal moments that are too large, or that the real one lacks, and can choose the wrong order."], "caution": "Some of these results are doubtful; see the notes after them.", "values": {"sites": {"Zr1": {"Vzz_1e21_V_per_m2": 7.35, "asymmetry": 0.55, "isotope": "91Zr", "quadrupole_coupling_size_MHz": 31.3, "highest_NQR_line_MHz": 8.92}, "Zr2": {"Vzz_1e21_V_per_m2": 2.39, "asymmetry": 0.43, "isotope": "91Zr", "quadrupole_coupling_size_MHz": 10.2, "highest_NQR_line_MHz": 2.95}, "Zr3": {"Vzz_1e21_V_per_m2": -9.37, "asymmetry": 0.39, "isotope": "91Zr", "quadrupole_coupling_size_MHz": 39.9, "highest_NQR_line_MHz": 11.6}, "Fe1": {"Vzz_1e21_V_per_m2": -0.68, "asymmetry": 0.82}, "Fe2": {"Vzz_1e21_V_per_m2": 5.46, "asymmetry": 0.14}, "Al1": {"Vzz_1e21_V_per_m2": 0.29, "asymmetry": 0.07, "Vzz_axis": "along a", "isotope": "27Al", "quadrupole_coupling_size_MHz": 1.03, "highest_NQR_line_MHz": 0.307}, "Al2": {"Vzz_1e21_V_per_m2": -1.25, "asymmetry": 0.18, "Vzz_axis": "along b (towards a neighbouring Fe)", "isotope": "27Al", "quadrupole_coupling_size_MHz": 4.45, "highest_NQR_line_MHz": 1.33}}}, "structure": {"cell": {"a": 8.478, "b": 8.596, "c": 9.915}, "sites": [["Zr", "8l", 0, 0.3031, 0.239], ["Zr", "8m", 0.1897, 0, 0.1753], ["Zr", "8n", 0.2918, 0.3066, 0], ["Fe", "4g", 0, 0.1718, 0], ["Fe", "4i", 0, 0, 0.382], ["Al", "2b", 0, 0.5, 0.5], ["Al", "2d", 0.5, 0, 0.5]], "relaxed_in": "r²SCAN", "starting_structure": "a calculated one from the Alexandria database"}, "ground_state": {"method": "r²SCAN", "program": "dft", "energy_above_hull_meV_per_atom": 136, "magnetic_order": "antiferromagnetic", "kind_of_order_is_decided_in_this_method": false}, "notes_on_the_results": {"notes": ["By Löwdin's projections, Al1's p orbital along the axis of Vzz holds 0.90 electrons, and the two across it 0.92 each on average; Al2's p orbital along the axis of Vzz holds 0.91 electrons, and the two across it 0.89 each on average. These counts move charge from anions to cations, so they compare only between sites with like neighbours, and to about 0.03 electron. In our tests an imbalance of under 0.2 electron followed the gradient poorly.", "At Zr1, Zr2, Zr3, Fe1 and Fe2, a coarser mesh of k-points may change the gradient by up to a quarter, or by 0.04 × 10²¹ V/m² where it is small.", "Where the asymmetry is near 1, Vzz's sign and axis say little.", "The remaining notes are on the crystal's structure and ground state.", "The magnetic order is undecided, since the lowest states are too close to rank with confidence.", "Against the structure on which the magnetic orders were first compared, the lowest one's relaxation shifts atoms by up to 0.06 Å."]}, "run_times": {"this_property": ["r²SCAN single point with electric field gradients, 2 runs (36 atoms, spin-polarised): 5.7 min (96 k-points) and 6.6 min (150 k-points) on 16 vCPUs (Intel Xeon).", "r²SCAN single point (36 atoms, 128 k-points, spin-polarised): 7.5 min on 16 vCPUs (Intel Xeon).", "Together these used 5.3 vCPU-hours."]}}